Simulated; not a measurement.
{"formula": "Li2YScPd2Sn2", "space_group": "P-4m2", "property": "effective masses", "method": {"name": "r²SCAN without spin–orbit coupling or phonons, as the bare bands' conductivity masses, averaged over each edge's carriers at 300 K", "program": "The DFT code and BoltzTraP2 26.3.1", "known_error": "In our tests against HSE06 with spin–orbit coupling, r²SCAN's mean masses were 8% off for the electrons of 12 semiconductors and 13% off for the holes of nine, which were mostly too light."}, "notes": ["A carrier's mass is the harmonic mean over directions.", "The distance to the next band is the least at one k-point, among the states within 0.1 eV of the edge.", "Coordinates of k are in the reciprocal axes of the conventional cell.", "The remaining notes are on the crystal's structure and ground state.", "In an intermetallic compound, boride, carbide or silicide of a transition metal, the gap in r²SCAN can be too wide as well as too narrow."], "structure": {"cell": {"a": 4.67, "c": 6.621}, "sites": [["Li", "2g", 0, 0.5, 0.2647], ["Y", "1a", 0, 0, 0], ["Sc", "1c", 0.5, 0.5, 0.5], ["Pd", "2g", 0, 0.5, 0.7363], ["Sn", "1b", 0.5, 0.5, 0], ["Sn", "1d", 0, 0, 0.5]], "relaxed_in": "r²SCAN", "starting_structure": "a calculated one from the Open Quantum Materials Database"}, "values": {"electron_mass_mₑ": 0.53, "electron_masses_by_direction_mₑ": {"in the ab plane": 0.39, "along c": 2.1}, "electron_density_of_states_mass_mₑ": 1.1, "effective_density_of_conduction_states_at_300_K_per_cm3": 3e+19, "conduction_bottom_at": "Z", "distance_to_the_next_conduction_band_eV": 0.0, "hole_mass_mₑ": 0.31, "hole_density_of_states_mass_mₑ": 1.5, "effective_density_of_valence_states_at_300_K_per_cm3": 4.6e+19, "valence_top_at": "near k = (0.21, 0, 0)", "distance_to_the_next_valence_band_eV": 0.22}, "ground_state": {"method": "r²SCAN", "program": "dft", "energy_above_hull_meV_per_atom": 6, "magnetic_order": "none"}, "run_times": {"this_property": ["r²SCAN single point with band energies, 2 runs (8 atoms, 150 k-points): 9 s (bands at 1 k-point) and 21 s (bands at 50 k-points) on 4 vCPUs (Intel Xeon).", "r²SCAN single point with band energies, 5 runs (8 atoms, 150 k-points): from 6 s (bands at 256 k-points) to 19 s (bands at 320 k-points) on 16 vCPUs, summing to 59 s.", "BoltzTraP2, band interpolation and Boltzmann transport (8 atoms, 5 bands, 744 irreducible k-points): 31 s on 4 vCPUs (AMD EPYC).", "Together these used 20 vCPU-minutes."]}}